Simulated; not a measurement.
{"formula": "Pd3ZnAl2", "space_group": "P4/mmm", "property": "Bader charges", "method": {"name": "r²SCAN, with Bader's analysis of the density", "program": "our DFT code", "known_error": "In our tests on over 100 crystals, our DFT code's and VASP's mean charges of an element differed by 0.01 e in the median, and by about 0.3 e at most, in perchlorates, where our DFT code's match a calculation with all the electrons."}, "notes": ["Sites are numbered by element in the order of the structure's list, and are given only where an element's atoms differ by 0.05 e or more.", "A Bader charge is not an oxidation state: in a salt it's usually smaller, and in an alloy it also counts how the atoms share the space.", "Our own script averages the atoms' charges, and gives any maximum of the density on a bond between two like atoms of a non-metal or metalloid to those atoms.", "Electrons between the atoms, as in an electride, count as an atom's unless the density has a maximum there."], "values": {"mean_charges_e": {"Pd": -1.4, "Zn": 0.43, "Al": 1.88}, "charges_of_unlike_sites_e": {"Pd1": -1.74, "Pd2": -1.22}, "mean_basin_volumes_Å3": {"Pd": 20.2, "Zn": 11.7, "Al": 6.3}}, "structure": {"cell": {"a": 3.031, "c": 9.216}, "sites": [["Pd", "1a", 0, 0, 0], ["Pd", "2g", 0, 0, 0.3276], ["Zn", "1d", 0.5, 0.5, 0.5], ["Al", "2h", 0.5, 0.5, 0.1684]], "relaxed_in": "r²SCAN", "starting_structure": "a calculated one from the Alexandria database"}, "ground_state": {"method": "r²SCAN", "program": "our DFT code", "energy_above_hull_meV_per_atom": 15, "magnetic_order": "none"}, "run_times": {"this_property": ["Our DFT code, r²SCAN single point with Bader charges (6 atoms, 1,014 k-points): 17 s on 4 vCPUs (AMD EPYC)."]}}